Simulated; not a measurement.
{"formula": "CdFeI4", "space_group": "I-4", "property": "orbital make-up of the electronic states", "method": {"name": "r²SCAN+U+rVV10 (U = 2.5 eV on Fe), with Löwdin's projections of the states", "program": "our DFT code", "known_error": "In our tests on eleven compounds of Cr to Ni, VASP's U, which acts on other orbitals than our DFT code's, gave the d states 1 to 9 points more of the valence edge, in one made the lowest empty state another band's, and moved the d states' centre up by up to 0.4 eV and the anion's p down by up to 0.6 in the five where those were compared, while another choice of orbitals often changes a share by 10 to 60% of itself."}, "notes": ["Our DFT code projects the states on free atoms' orbitals, made orthogonal by Löwdin's method, and our own script averages over energy, so counts and shares are approximate.", "A shell's centre is the mean energy of the middle 80% of its filled states, over all its element's atoms, and its marks are the means around their 10% and 90% points. Its count includes its share of the bonds, so a formally empty shell has one too.", "In our tests against measurement (in arXiv:1505.05245 and arXiv:2007.11150), r²SCAN put the d states of Zn and Cd 1.6 to 3.2 eV too high.", "Energies are from the valence-band top, and states are counted down to −12 eV, or −17 for Cd 4d and I 5p. A shell may have gaps between its marks, so its centre is a mean and needn't be a level. Weight in a distant band can pull a mark far out, and the centre too.", "The U lowers the filled states of the shell that it acts on and raises the empty ones, so these figures depend on its size.", "The shares of the highest filled and the lowest empty state are means over any states that are degenerate with them. Those within 0.3 eV can differ, since a flatter band nearby can outweigh that state.", "The rest of the states lies in shells that aren't named, such as most elements' outer s, or in no orbital, as between the atoms. Most metals' empty p shells aren't projected on, so their neighbours' counts and shares take in part of that weight.", "These states are calculated without spin–orbit coupling, which would split I 5p.", "The remaining notes are on the crystal's structure and ground state.", "In our tests on five chlorides and bromides, the gap in r²SCAN with a U was up to 1.5 eV too narrow.", "With spin–orbit coupling a gap in r²SCAN+U+rVV10 is usually too narrow, so it needn't be nearer the real one than the gap without.", "r²SCAN+U+rVV10 can choose the wrong magnetic order, or give one to a crystal that really has none."], "caution": "The crystal's structure or ground state is in some doubt; see the notes after the results.", "values": {"filled_shells": {"Cd 4d": {"electrons_per_atom": 10.0, "centre_eV": -7.81, "lower_mark_eV": -7.9, "upper_mark_eV": -7.8}, "Fe 3d": {"electrons_per_atom": 6.3, "centre_eV": -3.93, "lower_mark_eV": -5.1, "upper_mark_eV": -0.7}, "I 5p": {"electrons_per_atom": 5.5, "centre_eV": -1.54, "lower_mark_eV": -3.4, "upper_mark_eV": -0.4}}, "shares_within_0.3_eV_of_the_valence_band_top_percent": {"I 5p": 80, "Fe 3d": 18, "Cd 4d": 1, "the rest": 2}, "shares_within_0.3_eV_of_the_conduction_band_bottom_percent": {"Fe 3d": 85, "I 5p": 8, "the rest": 7}, "shares_of_the_highest_filled_state_percent": {"I 5p": 91, "Fe 3d": 8, "Cd 4d": 1, "the rest": 1}, "shares_of_the_lowest_empty_state_percent": {"Fe 3d": 83, "I 5p": 6, "the rest": 11}}, "structure": {"cell": {"a": 6.209, "c": 12.182}, "sites": [["Cd", "2a", 0, 0, 0], ["Fe", "2c", 0, 0.5, 0.25], ["I", "8g", 0.2356, 0.2339, 0.3719]], "relaxed_in": "r²SCAN+U+rVV10 (U = 2.5 eV on Fe)", "starting_structure": "a calculated one, made by putting other elements into a structure from the Materials Project or the Crystallography Open Database and relaxing it with the learned potential PET-OMat"}, "ground_state": {"method": "r²SCAN+U+rVV10", "program": "our DFT code", "energy_above_hull_meV_per_atom": 39, "magnetic_order": "antiferromagnetic"}, "notes_on_the_results": {"notes": ["The remaining notes are on the crystal's structure and ground state.", "The electrons with a U may settle in several states, and this is the lowest that a search found in this cell."]}, "run_times": {"this_property": ["Our DFT code, r²SCAN+U+rVV10 single point with density of states (12 atoms, 60 k-points, 400-point k-mesh for the density of states, spin-polarised): 4.2 min on 16 vCPUs (Intel Xeon)."]}}